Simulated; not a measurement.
{"formula": "Ca3Ga2Sn2SiO12", "space_group": "I4_1/acd", "property": "phonon spectrum", "method": {"name": "harmonic phonons by finite displacements in r²SCAN", "program": "The DFT code for the forces and phonopy 4.13 for the interpolation, with our own scripts for the force constants and sums", "known_error": "In our tests of r²SCAN on insulators without moments, the highest optical frequency at Γ, without any longitudinal shift, was typically 1.3% from the measured one (91 crystals) and the entropy at 298 K 1.2% (62), with nine in ten within about 6 and 4%, but one soft polar mode was 30% too low."}, "notes": ["The force constants are from frozen waves at 2 distinct wavevectors, on a superlattice that is at least 12 Å across.", "The LO–TO splitting is from Born charges and ε∞ found by perturbation theory with r²SCAN.", "The optical frequencies at Γ are without the shift of the longitudinal modes.", "The sums over the modes are given whether or not the crystal survives to each temperature, and leave out anharmonicity and thermal expansion.", "An instability between the calculated wavevectors could be missed, as could a weak one to a uniform strain.", "The Debye temperature is that of a Debye spectrum with the same mean frequency, and can lie far from the usual one, which rests on the sound waves.", "The dispersion's lines are in the reciprocal axes of the conventional cell, and run from Γ up to the wave that doubles the primitive cell. A point with * is interpolated, which is least sure for the lowest branches, and can make a real mode imaginary. At ζ = 0 the longitudinal modes have their shift for that direction. Only the lowest and the highest modes are listed, and … stands for the rest.", "Wavevectors q are in the reciprocal axes of the conventional cell.", "The values leave out spin–orbit coupling.", "The remaining notes are on the crystal's structure and ground state.", "The gap in r²SCAN is typically 20 to 30% too narrow, by our tests."], "structure": {"origin_choice": 2, "cell": {"a": 12.539, "c": 12.344}, "sites": [["Ca", "8b", 0, 0.25, 0.125], ["Ca", "16e", 0.1243, 0, 0.25], ["Ga", "16e", 0.374, 0, 0.25], ["Sn", "16c", 0, 0, 0], ["Si", "8a", 0, 0.25, 0.375], ["O", "32g", 0.0293, 0.0565, 0.6518], ["O", "32g", 0.0459, 0.1575, 0.9569], ["O", "32g", 0.1513, 0.0268, 0.4484]], "relaxed_in": "r²SCAN", "starting_structure": "a calculated one from the Materials Project"}, "values": {"has_imaginary_modes": false, "highest_frequency_cm-1": 941, "optical_frequencies_at_gamma_cm-1": [93, 93, 96, 100, 105, 105, 112, 114, 114, 119, 130, 130, 132, 133, 138, 138, 139, 141, 147, 147, 148, 151, 151, 153, 153, 153, 161, 161, 161, 167, 167, 167, 167, 169, 173, 173, 174, 174, 175, 178, 178, 181, 182, 182, 185, 192, 192, 198, 198, 206, 206, 206, 206, 207, 207, 210, 210, 213, 220, 220, 221, 221, 227, 228, 230, 230, 230, 231, 236, 242, 242, 243, 243, 252, 254, 256, 256, 258, 259, 259, 263, 263, 265, 266, 266, 273, 280, 283, 283, 285, 287, 290, 290, 291, 294, 294, 294, 297, 300, 300, 304, 305, 305, 305, 312, 312, 314, 314, 319, 322, 324, 324, 325, 327, 331, 334, 334, 334, 334, 336, 344, 345, 345, 346, 346, 346, 356, 356, 358, 358, 366, 373, 380, 380, 383, 384, 385, 385, 398, 411, 411, 413, 414, 414, 414, 415, 421, 426, 426, 434, 438, 442, 442, 442, 443, 451, 454, 454, 454, 454, 458, 458, 459, 461, 467, 468, 470, 489, 489, 490, 492, 492, 500, 500, 500, 523, 525, 525, 529, 529, 530, 531, 531, 534, 534, 557, 563, 572, 580, 580, 592, 597, 597, 614, 620, 630, 630, 636, 646, 646, 646, 646, 662, 666, 667, 686, 686, 696, 699, 701, 705, 705, 715, 722, 729, 729, 743, 744, 744, 744, 746, 857, 858, 859, 860, 865, 865, 868, 868, 894, 894, 901, 907, 907, 912, 920, 939], "highest_longitudinal_frequency_at_gamma_cm-1": 941, "frequencies_at_zone_boundary_cm-1": {"q = (0, 0, 1)": [81, 81, 86, 86, 86, 86, 88, 88, 91, 91, 98, 98, 130, 130, 133, 133, 140, 140, 140, 140, 154, 154, 157, 157, 157, 157, 158, 158, 159, 159, 163, 163, 165, 165, 169, 169, 172, 172, 172, 172, 173, 173, 176, 176, 182, 182, 187, 187, 188, 188, 192, 192, 193, 193, 194, 194, 197, 197, 204, 204, 215, 215, 224, 224, 227, 227, 229, 229, 233, 233, 235, 235, 241, 241, 246, 246, 256, 256, 256, 256, 257, 257, 266, 266, 272, 272, 273, 273, 273, 273, 281, 281, 288, 288, 293, 293, 297, 297, 299, 299, 302, 302, 303, 303, 303, 303, 310, 310, 312, 312, 314, 314, 320, 320, 324, 324, 330, 330, 338, 338, 339, 339, 341, 341, 342, 342, 356, 356, 361, 361, 366, 366, 368, 368, 369, 369, 373, 373, 385, 385, 396, 396, 400, 400, 407, 407, 409, 409, 417, 417, 424, 424, 435, 435, 447, 447, 450, 450, 452, 452, 457, 457, 458, 458, 464, 464, 467, 467, 471, 471, 491, 491, 493, 493, 499, 499, 502, 502, 525, 525, 528, 528, 529, 529, 529, 529, 544, 544, 559, 559, 576, 576, 579, 579, 617, 617, 620, 620, 629, 629, 632, 632, 646, 646, 661, 661, 661, 661, 686, 686, 694, 694, 715, 715, 727, 727, 728, 728, 736, 736, 740, 740, 748, 748, 858, 858, 858, 858, 865, 865, 867, 867, 893, 893, 914, 914, 920, 920, 934, 934]}, "dispersion_cm-1": {"(ζ, 0, 0)": {"ζ = 0": [0, 0, 0, 93, 94, 96, 100, 105, 105, 112, 114, 114, 119, 130, 130, 132, 133, 138, "…", 907, 907, 912, 915, 921, 939], "ζ = 1/2*": [46, 48, 87, 93, 94, 95, 97, 99, 105, 107, 112, 112, 114, 118, 122, "…", 911, 915, 920, 926, 938], "ζ = 1": [81, 81, 86, 86, 86, 86, 88, 88, 91, 91, 98, 98, 130, 130, 133, 133, 140, 140, 141, 141, 154, 154, 157, 157, 157, 157, 158, 158, 159, 159, "…", 867, 867, 893, 893, 914, 914, 920, 920, 934, 934]}, "(ζ, ζ, 0)": {"ζ = 0": [0, 0, 0, 93, 94, 96, 100, 105, 105, 112, 114, 114, 119, 130, 130, 132, 133, 138, "…", 907, 907, 912, 915, 921, 939], "ζ = 1/4*": [34, 40, 61, 88, 97, 101, 101, 103, 105, 110, 114, 115, 118, 123, 124, "…", 910, 913, 919, 922, 938], "ζ = 1/2*": [65, 65, 77, 77, 103, 103, 108, 108, 109, 109, 111, 111, 117, 117, 124, 124, 126, 126, 136, 136, 143, 143, 144, 144, 147, 147, 152, 152, 157, 157, "…", 878, 878, 886, 886, 909, 909, 916, 916, 933, 933]}, "(0, 0, ζ)": {"ζ = 0": [0, 0, 0, 93, 93, 96, 100, 105, 105, 112, 114, 114, 119, 130, 130, 132, 133, 138, 138, 139, 141, "…", 907, 907, 912, 921, 939, 941], "ζ = 1/2*": [49, 49, 84, 93, 95, 95, 97, 102, 104, 104, 113, 114, 114, 119, 122, 122, 131, 134, 139, 144, "…", 909, 911, 911, 926, 932, 939], "ζ = 1": [81, 81, 86, 86, 86, 86, 88, 88, 91, 91, 98, 98, 130, 130, 133, 133, 140, 140, 141, 141, 154, 154, 157, 157, 157, 157, 158, 158, 159, 159, "…", 867, 867, 893, 893, 914, 914, 920, 920, 934, 934]}}, "density_of_states": {"bin_width_cm-1": 50, "percent_of_modes": [0, 3, 7, 12, 10, 9, 11, 6, 7, 7, 5, 3, 3, 4, 5, 0, 0, 4, 2]}, "mean_frequency_cm-1": 390, "mean_frequency_by_element_cm-1": {"Ca": 224, "Ga": 253, "Sn": 215, "Si": 579, "O": 467}, "debye_temperature_of_the_mean_frequency_K": 747, "widest_gap_cm-1": 108, "branch_groups": [{"branches": 188, "range_cm-1": [0, 544], "kinetic_energy_percent": {"O": 53, "Ca": 19, "Sn": 12, "Ga": 12}}, {"branches": 36, "range_cm-1": [557, 748], "kinetic_energy_percent": {"O": 90}}, {"branches": 16, "range_cm-1": [856, 941], "kinetic_energy_percent": {"O": 70, "Si": 29}}], "zero_point_energy_meV_per_atom": 72.5, "vibrational_free_energy_meV_per_atom": {"50 K": 72, "100 K": 71, "200 K": 64, "298 K": 50, "600 K": -29, "1000 K": -189}, "vibrational_entropy_J_per_K_mol_atoms": {"50 K": 0.7, "100 K": 3.5, "200 K": 10.8, "298 K": 17.3, "600 K": 32.0, "1000 K": 44.0}, "isochoric_heat_capacity_J_per_K_mol_atoms": {"50 K": 1.9, "100 K": 6.8, "200 K": 14.3, "298 K": 18.4, "600 K": 22.8, "1000 K": 24.1}, "isochoric_specific_heat_at_298_K_J_per_g_K": 0.513, "mean_on_site_force_constant_N_per_m": {"Ca": 134, "Ga": 361, "Sn": 448, "Si": 690, "O": 244}, "rms_displacement_along_one_axis_at_298_K_Å": {"Ca": 0.077, "Ga": 0.063, "Sn": 0.058, "Si": 0.059, "O": 0.075}, "rms_displacement_along_one_axis_at_0_K_Å": {"Ca": 0.046, "Ga": 0.036, "Sn": 0.03, "Si": 0.039, "O": 0.054}, "rms_displacement_by_axis_at_298_K_Å": {"Ca": {"c": 0.075, "perpendicular to c": 0.078}, "Ga": {"c": 0.066, "perpendicular to c": 0.062}, "Sn": {"c": 0.057, "perpendicular to c": 0.058}, "Si": {"c": 0.056, "perpendicular to c": 0.06}, "O": {"c": 0.075, "perpendicular to c": 0.075}}}, "ground_state": {"method": "r²SCAN", "program": "dft", "energy_above_hull_meV_per_atom": 0, "magnetic_order": "none"}, "notes_on_the_results": {"notes": ["The zone's boundary is listed only where a wave doubles the cell. The softest mode there has 35% of its kinetic energy on Sn, 26% on Ga, 20% on Ca and 18% on O, and moves the atoms mostly perpendicular to c. Ca moves furthest."]}, "run_times": {"this_property": ["r²SCAN single point, 56 runs: from 17 s (80 atoms, 16 k-points) to 3.0 min (160 atoms, 2×2×2 k-mesh) on 16 vCPUs, summing to 65 min.", "r²SCAN DFPT permittivity and Born charges with their ground state (80 atoms, 16 k-points, further k-points of its own for the field's response): 2.0 min on 16 vCPUs (Intel Xeon).", "phonopy, phonon spectrum and thermal properties from given force constants (80 atoms): 49 s on 4 vCPUs (Intel Xeon).", "phonopy, phonon density of states from given force constants (80 atoms): 10 s on 4 vCPUs (Intel Xeon).", "phonopy, phonon dispersion from given force constants (80 atoms): 7 s on 4 vCPUs (Intel Xeon).", "Together these used 18 vCPU-hours."]}}